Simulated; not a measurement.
{"formula": "Cs2Bi2PaS6", "space_group": "C2/m", "property": "magnetic ordering temperature, exchange couplings and magnons", "method": {"name": "r²SCAN+rVV10 fit to collinear orders' energies, with a classical Monte Carlo", "program": "The DFT code and UppASD 6.0.2", "known_error": "Our tests had too few crystals with such spins to give its error."}, "notes": ["These values belong to the calculated collinear order, which may well not be the real one, and another order would have others.", "The couplings are from the energies of collinear orders, with the relaxed crystal held. 10 runs were made, in cells of up to 22 atoms. The k-meshes have 24 to 32 points.", "The Curie–Weiss temperature is much rougher than an ordering temperature, and can have the wrong sign where couplings compete.", "With the same couplings, quantum spins S would have mean-field and Curie–Weiss temperatures (S + 1)/S times as large as these classical ones.", "The remaining notes are on the crystal's structure and ground state.", "Few compounds of Pa have been made, so a missing competing phase is likelier than usual.", "A partly filled 5f shell has several states in r²SCAN, and a calculation can end in one that is up to 0.1 eV per atom above the lowest, with another gap and another ranking of the magnetic orders.", "r²SCAN puts the filled 5f levels of protactinium too high and the empty ones too low, so the real gap may be much wider than r²SCAN's.", "The ground state's two gaps alone don't show whether spin–orbit coupling has inverted the bands.", "With spin–orbit coupling a gap in r²SCAN+rVV10 is usually too narrow, unless the bands are inverted, so it needn't be nearer the real one than the gap without.", "r²SCAN+rVV10 can choose the wrong magnetic order, or give one to a crystal that really has none."], "caution": "The crystal's structure or ground state is in some doubt; see the notes after the results.", "structure": {"cell": {"a": 7.087, "b": 12.287, "c": 8.545, "beta": 106.69}, "sites": [["Cs", "4g", 0, 0.1699, 0], ["Bi", "4h", 0, 0.3328, 0.5], ["Pa", "2c", 0, 0, 0.5], ["S", "4i", 0.2594, 0, 0.3153], ["S", "8j", 0.2258, 0.1628, 0.6847]], "relaxed_in": "r²SCAN+rVV10", "starting_structure": "a calculated one from the Alexandria database"}, "values": {"curie_temperature_K": null}, "ground_state": {"method": "r²SCAN+rVV10", "program": "dft", "energy_above_hull_meV_per_atom": 40, "magnetic_order": "ferromagnetic", "kind_of_order_is_decided_in_this_method": false}, "notes_on_the_results": {"notes": ["Because of the f moments of Pa, none of the figures below is given as a value.", "They are fitted to E = −Σ J e·e over pairs of unit vectors, so a positive J favours parallel spins. There are 4 couplings, out to 9.4 Å, which take in those of longer bonds. Of the couplings, 1 is too small to tell from none, and taken as none. The fit misses the energies by 0.00 meV per spin, where those energies span 0.25 meV per spin. The spins are Pa 1.0 μB, by the orders' net moments. Spin–orbit coupling is left out, and the functional describes the f moments of Pa badly, so what follows may be far from the truth.", "The chief couplings in meV, each with the first atom's number of such neighbours: Pa–Pa +0.06 (4 at 7.09 Å), +0.02 (2 at 7.09 Å), +0.01 (2 at 8.54 Å).", "All of one atom's couplings add up to: Pa +0.29 meV.", "In the model this order is stable against every small turn, so no spiral, canting or other order lies lower.", "In a classical Monte Carlo (UppASD) it orders at 0.76 K, against 1.1 K in mean field. The Curie–Weiss temperature is +1.1 K for these classical spins.", "Magnons, by UppASD's linear spin-wave theory without anisotropy: their band is 0.99 meV wide, and the stiffness D of ħω = Dq² is 4.1 meV Å², the geometric mean of three principal values that run from 1.6 to 8.4. That is an exchange stiffness A of 0.00 pJ/m.", "The remaining notes are on the crystal's structure and ground state.", "The ground state's moments on protactinium are the spins alone, without the orbital moments that spin–orbit coupling brings. The real moments on protactinium, and their order, may be quite different, or they may vanish.", "The magnetic order is undecided, since the lowest states are too close to rank with confidence. The spins lie 7.1 Å or more apart and hardly couple, so they would be paramagnetic at all but the lowest temperatures."]}, "run_times": {"this_property": ["r²SCAN+rVV10 single point, 10 runs (22 atoms, spin-polarised): from 11 s (30 k-points) to 33 s (24 k-points) on 16 vCPUs, summing to 3.5 min.", "UppASD, classical Heisenberg Monte Carlo temperature scan with the model's ground state and spin waves (1 spin and 4 couplings per cell, supercells of some thousands of spins): 38 s on 16 vCPUs (AMD EPYC).", "Together these used 66 vCPU-minutes."]}}